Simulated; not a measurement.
{"formula": "BaMg(SeO4)2", "space_group": "R-3", "property": "Seebeck coefficient against doping and temperature", "of": {"carriers": "holes"}, "method": {"name": "Boltzmann equation at a constant relaxation time, on HSE06's bands with spin–orbit coupling, as our own script fitted them to its levels and r²SCAN's", "program": "The DFT code and BoltzTraP2 26.3.1", "known_error": "In our only tests with gaps over 1 eV in r²SCAN, on three oxides and TiCoSb, whose gaps reach 2.2 eV, it fell short of all 14 measured coefficients, typically by a third."}, "notes": ["BoltzTraP2 interpolated the bands from 95 k-points that symmetry leaves distinct, and misses further points near the edges by about 1 meV.", "Each mass is that of one parabolic band with as many holes and the same conductivity or Seebeck coefficient.", "The values without an axis are for grains of all orientations side by side.", "While one sign of carrier conducts, the coefficient depends on how the relaxation time changes with energy, and not on its length. The second set of values has scattering in proportion to the density of states, which in doped crystals missed measurements by more, nearly always falling short, and sometimes had the wrong sign.", "Doping only moves the Fermi level in the static crystal's bands, which is crude at 10²¹ per cm³. Phonon drag and polarons are left out, and whether the crystal can be so doped or so heated isn't calculated.", "The remaining notes are on the crystal's structure and ground state.", "The gap in r²SCAN is typically 20 to 30% too narrow, by our tests."], "caution": "Some of these results are doubtful; see the notes after them.", "structure": {"cell": {"a": 5.044, "c": 22.519}, "sites": [["Ba", "3a", 0, 0, 0], ["Mg", "3b", 0, 0, 0.5], ["Se", "6c", 0, 0, 0.2417], ["O", "6c", 0, 0, 0.3151], ["O", "18f", 0.0129, 0.3612, 0.8882]], "relaxed_in": "r²SCAN", "starting_structure": "a calculated one from the Alexandria database"}, "values": {"net_doping_per_cm3": [1e+18, 1e+19, 1e+20, 1e+21], "seebeck_coefficient_microvolt_per_K": {"300 K": [740, 542, 347, 169], "600 K": [839, 641, 443, 250], "900 K": [886, 688, 490, 293]}, "seebeck_coefficient_with_scattering_by_density_of_states_microvolt_per_K": {"300 K": [641, 443, 252, 95], "600 K": [761, 563, 365, 176], "900 K": [826, 628, 430, 236]}, "seebeck_coefficient_by_axis_microvolt_per_K": {"a": {"300 K": [741, 543, 347, 167], "600 K": [832, 633, 436, 241], "900 K": [876, 678, 480, 283]}, "c": {"300 K": [731, 533, 341, 191], "600 K": [897, 699, 501, 312], "900 K": [940, 741, 543, 346]}}, "conductivity_over_relaxation_time_1e18_per_ohm_m_s": {"300 K": [0.0049, 0.049, 0.48, 4.3], "600 K": [0.0031, 0.031, 0.31, 2.9], "900 K": [0.0022, 0.022, 0.22, 2.1]}, "conductivity_over_relaxation_time_by_axis_1e18_per_ohm_m_s": {"a": {"300 K": [0.0066, 0.066, 0.65, 5.9], "600 K": [0.0041, 0.041, 0.41, 3.8], "900 K": [0.0028, 0.028, 0.28, 2.6]}, "c": {"300 K": [0.0013, 0.013, 0.13, 1.1], "600 K": [0.0011, 0.011, 0.11, 1.1], "900 K": [0.001, 0.01, 0.1, 1.0]}}, "fermi_level_below_the_valence_band_top_eV": {"300 K": [-0.15, -0.09, -0.03, 0.04], "600 K": [-0.38, -0.26, -0.14, -0.02], "900 K": [-0.64, -0.46, -0.28, -0.1]}, "conductivity_mass_in_electron_masses": {"300 K": [5.8, 5.8, 5.9, 6.5], "600 K": [9.1, 9.1, 9.2, 9.8], "900 K": [13, 13, 13, 14]}, "seebeck_mass_in_electron_masses": {"300 K": [6.7, 6.8, 6.8, 7.3], "600 K": [7.3, 7.3, 7.3, 7.3], "900 K": [7.0, 7.0, 7.0, 6.9]}, "highest_power_factor_over_relaxation_time_1e10_W_per_m_K2_s": {"300 K": 12, "600 K": 18, "900 K": 18}, "doping_at_that_power_factor_per_cm3": {"300 K": 1e+21, "600 K": 1e+21, "900 K": 1e+21}, "seebeck_coefficient_at_that_power_factor_microvolt_per_K": {"300 K": 169, "600 K": 250, "900 K": 293}, "gap_of_these_bands_eV": 5.91}, "ground_state": {"method": "r²SCAN", "program": "dft", "energy_above_hull_meV_per_atom": 18, "magnetic_order": "none"}, "notes_on_the_results": {"notes": ["The holes are so heavy that they may hop rather than move in bands, which the calculation assumes.", "The bands are r²SCAN's, corrected by a fit to HSE06's own levels at 39 k-points. Near the edges the fit misses a point that is left out of it by about 2 meV, on average.", "The bands have a gap of 5.91 eV, against a gap of 4.62 eV in r²SCAN with spin–orbit coupling.", "Within 0.3 eV of their top, the valence bands have maxima at the zone-boundary point k = (0, 0, 1.5) (one valley), at the zone-boundary point k = (0, 0, 1.5) (one valley, 0.04 eV lower), at a point near k = (0.51, −0.31, 0.79) (2 valleys, 0.16 eV lower), at a point near k = (0.12, 0.39, 0.62) (6 valleys, 0.22 eV lower) and further off at other points. Here k is in the reciprocal axes of the conventional cell. Valleys with a barrier of under 15 meV between them count as one.", "The highest power factor is sought among the dopings of 10¹⁷ to 10²¹ per cm³ that give the coefficient the carriers' own sign, and leave the Fermi level within 0.5 eV of the gap. At 300, 600 and 900 K it is still rising at one of those limits."]}, "run_times": {"this_property": ["r²SCAN+SOC single point with band energies, 4 runs (12 atoms, 64 k-points): from 7 s (bands at 5 k-points) to 15 s (bands at 58 k-points) on 16 vCPUs (Intel Xeon), summing to 43 s.", "Gaussian-process model of a hybrid's correction to the bands, 3 runs: 1 to 2 s each on 4 vCPUs (Intel Xeon), summing to 4 s.", "HSE06+SOC single point with band energies, 2 runs (12 atoms, 25 k-points, light settings): 97 s (bands at 19 k-points) and 2.6 min (bands at 15 k-points) on 16 vCPUs (Intel Xeon).", "BoltzTraP2, band interpolation and Boltzmann transport (12 atoms, 11 bands, 95 irreducible k-points): 7 s on 4 vCPUs (Intel Xeon).", "BoltzTraP2, band interpolation and search for valleys (12 atoms, 11 bands, 95 irreducible k-points): 3 s on 4 vCPUs (Intel Xeon).", "Together these used 81 vCPU-minutes."]}}